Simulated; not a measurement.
{"formula": "Y5Rh2In4", "space_group": "Pbam", "property": "surface energy and work function", "of": {"face": "(1 1 0)", "terminations": ["half a plane of In, with Rh at 0.47 Å beneath it as cut", "half a plane of In, with In at 1.05 Å beneath it as cut"]}, "method": {"name": "r²SCAN on a slab", "program": "dft", "known_error": "In our r²SCAN tests, work functions were 0.2 eV too low on average and up to 0.7 (37 faces of 16 crystals), and five elements' mean surface energies within 21% of measurement; compounds' are untested."}, "notes": ["The surface stress is rough: in our test on one face of a metal, it went from 0.8 to 1.9 N/m with the mesh and the thickness.", "The cut leaves half of one plane on each side, and a face that ends in a whole plane can have very different values.", "The slab's two sides differ, so its energy and stress are their means, and any pair of numbers is in the order of the terminations.", "The slab is bare and stoichiometric. A learned potential (PET-OMat) chose its cut and starting positions, from which r²SCAN relaxed it, with its middle held. A reconstruction may have been missed, and no other thickness was tried."], "values": {"mean_surface_energy_J_per_m2": 1.2, "work_function_eV": [3.8, 3.81], "mean_tensile_surface_stress_averaged_over_directions_N_per_m": 0.5, "outer_atoms_move_out_from_slab_middle_A": [{"In": -0.07}, {"In": -0.11}]}, "structure": {"cell": {"a": 8.023, "b": 18.176, "c": 3.626}, "sites": [["Y", "2a", 0, 0, 0], ["Y", "4g", 0.1157, 0.4124, 0], ["Y", "4g", 0.245, 0.2211, 0], ["Rh", "4h", 0.0196, 0.3052, 0.5], ["In", "4h", 0.0713, 0.8494, 0.5], ["In", "4h", 0.2082, 0.5691, 0.5]], "relaxed_in": "r²SCAN", "starting_structure": "a calculated one from the Materials Cloud three-dimensional crystals database, as copied in the data set Massive Atomic Diversity", "slab": {"atoms": 44, "thickness_A": 14.7, "surface_cell": {"a": 3.63, "b": 19.87, "gamma": 90.0}}}, "ground_state": {"method": "r²SCAN", "program": "dft", "energy_above_hull_meV_per_atom": 0, "magnetic_order": "none"}, "notes_on_the_results": {"notes": ["The cut breaks 19.4 Y–In (3.19 to 3.46 Å), 5.6 Y–Rh (2.89 to 2.98 Å), 4.2 Rh–In (2.90 to 3.38 Å), 4.2 Y–Y (3.47 to 3.63 Å) and 2.8 In–In (3.27 Å) bonds per nm², for the two new faces together.", "Another cut of this face gives 1.22 J/m², as the mean of its two sides."]}, "run_times": {"this_property": ["The learned potential PET-OMat, first guess at the structure, which DFT may not use (22 atoms): 7 s on 4 vCPUs (AMD EPYC).", "The learned potential PET-OMat, screening and relaxations of candidate slabs, 3 runs (at most 112 atoms): from 73 s (1 face) to 2.7 min (14 faces) on 16 vCPUs, summing to 6.1 min.", "r²SCAN relaxation in a fixed cell, 7 runs (cell with vacuum): from 51 s (22 atoms, 50 k-points, 5 steps) to 2.8 min (88 atoms, 10 k-points, 5 steps) on 16 vCPUs, summing to 12 min.", "r²SCAN single point, 12 runs: from 32 s (22 atoms, 405 k-points) to 2.8 min (88 atoms, 24 k-points, cell with vacuum) on 16 vCPUs, summing to 14 min.", "Together these used 8.8 vCPU-hours.", "These runs were for 7 cuts of its faces together."]}}